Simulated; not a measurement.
{"reaction": "[BiF3]2 → 2 BiF3", "what": "Splitting the dimer of bismuth trifluoride, in the gas", "about": "Each species is calculated as one uncharged molecule in vacuum, in its lowest form found, whatever its form in a real solid, liquid or vapour. Molecules are chosen to fill series, and some have never been made.", "series": ["Splitting the dimer of MF3, in the gas", "Splitting the dimer of BiZ3, in the gas"], "method": {"program": "The DFT code, in Gaussian basis sets, with all electrons and scalar relativity (X2C).", "structures": "Shapes, conformers and spins were searched with the learned potential OrbMol-v2. The lowest few of each spin were then relaxed in PBE0-D3(BJ), which also gave the harmonic vibrations. That used x2c-TZVPPall on C and H, and the energies' basis on other atoms.", "energies": "Single points on those structures, each with a search for lower electronic states, in x2c-TZVPPall (quadruple zeta from K on) with added diffuse functions, and with no counterpoise correction. Open shells are unrestricted, and so is a singlet where that lowers it. Each species has the spin that is lowest in ωB97M-V, which is the main method. ωB97M(2) is a double hybrid.", "CCSD(T)": "On restricted Hartree–Fock orbitals, in x2c-TZVPPall, plus MP2's change on going to x2c-QZVPPall with added diffuse functions. Hf to Hg instead have cc-pwCVTZ-PP and cc-pwCVQZ-PP, with core potentials. The valence is correlated, with any shells just under it, and the rest is frozen. It isn't extrapolated to a complete basis.", "thermal_terms": "An ideal gas at 1 bar, of rigid rotors with PBE0-D3(BJ)'s unscaled harmonic vibrations. The entropy of modes under about 100 cm⁻¹ is damped by Grimme's formula. Only one conformer counts, so entropies and free energies of floppy molecules are rough. All the methods share these terms, and the spin–orbit shift.", "charges_and_bond_orders": "Intrinsic charges and spin populations come from the DFT code's own form of intrinsic atomic orbitals, and bond orders are Wiberg–Mayer indices in similar orbitals.", "spin_orbit_coupling": "Its shift is that of self-consistent two-component PBE0, in a triple-zeta basis with spin–orbit core potentials on heavy atoms. A light degenerate radical has its first-order lowering instead, and a free F, Cl or Br atom has its hydride's shift plus that lowering (an atom's from the DFT code's built-in PBE atom)."}, "check_against_measurements": "This reaction counts as unchecked, as the check had too few cases like it. On 20 measured enthalpies of splitting dimers (halides of Li, Na, K, Al, Ga, In, Sn and Fe, and Al2Me6), ωB97M-V is off by a mean of 5 kJ/mol (3.1%), and passes the marks that were set beforehand.", "check_of_the_search": "Of 139 random reactions that were searched again, with 2.5 times the effort and other random starts, 0 of 263 species and 2 of 32 saddles came out over 4 kJ/mol lower. The largest fall in a barrier was 41 kJ/mol (13%). The reaction enthalpies moved by a mean of 0.1 kJ/mol (0.04%). That leaves out 1 whose repeat hadn't ended.", "products_less_reactants": {"enthalpy_at_298_K_kJ_per_mol": {"ωB97M-V": 80.8, "PBE0-D3(BJ)": 70.6, "r²SCAN-D4": 77.4, "ωB97M(2)": 76.7, "CCSD(T)": 77.6}, "agreement": "The 5 values agree on its sign. They span 10 kJ/mol, or 13% of ωB97M-V's.", "its_parts_kJ_per_mol": {"ωB97M-V electronic energy": 89.1, "spin–orbit shift": -3.9, "PBE0-D3(BJ) zero-point energy": -2.3, "heating to 298 K": -2.1}, "PBE0-D3(BJ)_entropy_at_298_K_J_per_mol_K": 153, "ωB97M-V_Gibbs_energy_at_1_bar_kJ_per_mol": {"298 K": 35, "500 K": 1, "700 K": -32}, "D3(BJ)_dispersion's_part_of_PBE0's_value_kJ_per_mol": 9.9}, "ceilings_on_the_rate": {"method": "A rough ceiling, as no path was searched: the equilibrium constant, times the rate at which the two products would rejoin if every collision of hard spheres 5 Å across did so, and at most kT/h. A barrier to rejoining, a change of spin or the need to line up makes the real rate lower, perhaps by powers of ten. It's the forward rate alone, in the high-pressure limit, so a small molecule at a reactor's pressure can be far slower, and a surface far faster. The rates aren't checked against measurements, and an error of 10 kJ/mol changes one 8-fold at 300 °C. The methods share their entropies, whose error can be tenfold too, and isn't in the spread.", "200 °C": {"log10_of_the_rate_per_s": {"ωB97M-V": 8.6, "PBE0-D3(BJ)": 9.7, "r²SCAN-D4": 9.0, "ωB97M(2)": 9.0, "CCSD(T)": 8.9}, "spread_across_methods_in_powers_of_ten": 1.1, "in_ωB97M-V": {"set_by": "the products' parting", "ΔH_kJ_per_mol": 78, "log10_of_the_prefactor_of_exp(−ΔH/RT)_per_s": 17.2}}, "300 °C": {"log10_of_the_rate_per_s": {"ωB97M-V": 10.2, "PBE0-D3(BJ)": 11.1, "r²SCAN-D4": 10.5, "ωB97M(2)": 10.6, "CCSD(T)": 10.5}, "spread_across_methods_in_powers_of_ten": 0.9, "in_ωB97M-V": {"set_by": "the products' parting", "ΔH_kJ_per_mol": 76, "log10_of_the_prefactor_of_exp(−ΔH/RT)_per_s": 17.1}}, "400 °C": {"log10_of_the_rate_per_s": {"ωB97M-V": 11.3, "PBE0-D3(BJ)": 12.1, "r²SCAN-D4": 11.6, "ωB97M(2)": 11.6, "CCSD(T)": 11.6}, "spread_across_methods_in_powers_of_ten": 0.8, "in_ωB97M-V": {"set_by": "the products' parting", "ΔH_kJ_per_mol": 74, "log10_of_the_prefactor_of_exp(−ΔH/RT)_per_s": 17.1}}}, "species": [{"species": "[BiF3]2", "name": "bismuth trifluoride dimer", "formula": "Bi2F6", "spin": "singlet", "starts_relaxed": {"by the learned potential": 48, "by DFT, until clearly higher": 5}, "in_PBE0-D3(BJ)": {"bonds_to_the_centre": [{"ligand": "F", "count": 3, "distances_Å": {"Bi–F": 1.992}, "bond_order": 0.64, "relaxed_force_constant_N_per_m": 311, "ligand's_intrinsic_charge_e": -0.6}, {"ligand": "F", "count": 1, "binds": "bridging", "distances_Å": {"Bi–F": [2.07, 2.489]}, "sum_of_those_bonds'_orders": 0.65, "ligand's_intrinsic_charge_e": -0.59}, {"ligand": "F", "count": 2, "distances_Å": {"Bi–F": 2.022}, "bond_order": 0.57, "relaxed_force_constant_N_per_m": 218, "ligand's_intrinsic_charge_e": -0.6}], "angles_degrees": {"F–Bi–F": [91, 95]}, "distance_between_the_centres_Å": 3.606, "bond_order_between_the_centres": 0.03, "centre's_charge_e": {"intrinsic": 1.81, "Bader": 2.13}, "dipole_moment_D": 2.77, "highest_filled_level_eV": -9.93, "orbital_gap_eV": 7.46, "zero_point_energy_kJ_per_mol": 29.8, "entropy_at_298_K_J_per_mol_K": 477, "strongest_harmonic_infrared_bands_[cm⁻¹,km/mol]": [[216, 79], [467, 115], [542, 171], [574, 139], [594, 94]], "atoms_Å": "Bi 0.000 0.000 0.000; F -1.587 -1.200 -0.105; F 0.735 -0.543 -1.771; F -1.066 1.535 -0.889; Bi -0.638 3.502 0.576; F 0.138 4.497 2.130; F -1.086 1.923 1.758; F 1.132 2.595 0.216"}}, {"species": "BiF3", "name": "bismuth trifluoride", "formula": "BiF3", "spin": "singlet", "starts_relaxed": {"by the learned potential": 16, "by DFT, until clearly higher": 3}, "in_PBE0-D3(BJ)": {"bonds_to_the_centre": [{"ligand": "F", "count": 3, "distances_Å": {"Bi–F": 1.986}, "bond_order": 0.65, "relaxed_force_constant_N_per_m": 351, "ligand's_intrinsic_charge_e": -0.6}], "angles_degrees": {"F–Bi–F": [95]}, "centre's_charge_e": {"intrinsic": 1.79, "Bader": 2.06}, "dipole_moment_D": 5.01, "highest_filled_level_eV": -10.14, "orbital_gap_eV": 8.35, "zero_point_energy_kJ_per_mol": 13.8, "entropy_at_298_K_J_per_mol_K": 315, "strongest_harmonic_infrared_bands_[cm⁻¹,km/mol]": [[169, 8], [192, 17], [581, 225], [608, 62]], "atoms_Å": "Bi 0.000 0.000 0.000; F 1.664 -0.968 -0.489; F 0.906 1.722 0.396; F -0.023 -0.626 1.884"}}], "notes_on_the_results": {"remarks": ["The dimer is bridged by 1 F."]}, "run_times": ["search over shapes, conformers and spins, with the learned potential OrbMol-v2, 2 runs (4 to 8 atoms): 16 to 70 s each on 4 vCPUs (AMD EPYC).", "PBE0-D3(BJ) relaxations and vibrations, in the DFT code (8 atoms): 1,007 s on 8 vCPUs (AMD EPYC).", "single points in four functionals, with PBE0's charges and bond orders, in the DFT code (8 atoms): 110 s on 8 vCPUs (AMD EPYC).", "PBE0-D3(BJ) relaxations and vibrations, in the DFT code (4 atoms): 159 s on 4 vCPUs (AMD EPYC).", "single points in four functionals, with PBE0's charges and bond orders, in the DFT code (4 atoms): 50 s on 4 vCPUs (AMD EPYC).", "PBE0 single points without and with spin–orbit coupling, in the DFT code (8 atoms): 15 s on 8 vCPUs (AMD EPYC).", "CCSD(T) in a triple-zeta basis, and MP2 in a quadruple-zeta one, in the DFT code (8 atoms): 186 s on 16 vCPUs (AMD EPYC).", "PBE0 single points without and with spin–orbit coupling, in the DFT code (4 atoms): 9 s on 4 vCPUs (AMD EPYC).", "CCSD(T) in a triple-zeta basis, and MP2 in a quadruple-zeta one, in the DFT code (4 atoms): 18 s on 8 vCPUs (AMD EPYC)."]}